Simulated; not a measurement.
{"formula": "Cu2SiS3", "space_group": "Cc", "property": "Bader charges", "method": {"name": "r²SCAN, with Bader's analysis of the density", "program": "our DFT code", "known_error": "In our tests on over 100 crystals, our DFT code's and VASP's mean charges of an element differed by 0.01 e in the median, and by about 0.3 e at most, in perchlorates, where our DFT code's match a calculation with all the electrons."}, "notes": ["Sites are numbered by element in the order of the structure's list, and are given only where an element's atoms differ by 0.05 e or more.", "A Bader charge is not an oxidation state: in a salt it's usually smaller, and in an alloy it also counts how the atoms share the space.", "Our own script averages the atoms' charges, and gives any maximum of the density on a bond between two like atoms of a non-metal or metalloid to those atoms.", "The remaining notes are on the crystal's structure and ground state.", "r²SCAN puts Cu's and Ag's filled d levels too high, so such a compound's gap is typically 0.6 to 1.1 eV too narrow, and can close."], "structure": {"cell": {"a": 6.308, "b": 11.102, "c": 6.288, "beta": 108.31}, "sites": [["Cu", "4a", 0, 0.0875, 0], ["Cu", "4a", 0.0003, 0.2551, 0.4978], ["Si", "4a", 0.0216, 0.4152, 0.0203], ["S", "4a", 0.3716, 0.4158, 0.117], ["S", "4a", 0.3824, 0.2387, 0.6178], ["S", "4a", 0.3868, 0.0757, 0.1448]], "relaxed_in": "r²SCAN", "starting_structure": "a calculated one from the Materials Project"}, "values": {"mean_charges_e": {"Cu": 0.55, "Si": 2.56, "S": -1.22}, "charges_of_unlike_sites_e": {"S1": -1.18, "S2": -1.19, "S3": -1.28}, "mean_basin_volumes_Å3": {"Cu": 13.4, "Si": 6.5, "S": 23.8}}, "ground_state": {"method": "r²SCAN", "program": "our DFT code", "energy_above_hull_meV_per_atom": 6, "magnetic_order": "none"}, "run_times": {"this_property": ["Our DFT code, r²SCAN single point with Bader charges (12 atoms, 192 k-points): 19 s on 4 vCPUs (AMD EPYC)."]}}